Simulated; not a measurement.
{"formula": "MnC6O6N2H6S2F6", "space_group": "P-1", "property": "surface energy and band edges", "of": {"face": "(0 2 1)", "termination": "ON, with F at 0.41 Å beneath it as cut"}, "method": {"name": "r²SCAN+U+rVV10 (U = 1.7 eV on Mn) on a slab, with HSE06 for the band edges that are marked so", "program": "dft", "known_error": "Magnets with a gap are untested, and on ten faces of other crystals ionisation energies were on average 0.8 eV too low in r²SCAN and 0.4 eV off in HSE06, and up to 1.7 and 1.1 too low. No slab in those tests had a U."}, "notes": ["The slab was started in the crystal's magnetic order, and no other was tried at the face.", "The band edges are the crystal's own, and leave out the face's states in the gap.", "Layers, chains or molecules can stay where the learned potential left them, with forces under the limit, so the outer atoms' moves are unsure.", "The moments are sizes, for each element's outermost atoms, however deep those lie. Each is within a sphere whose radius is about 0.4 of its atom's shortest bond, so a change in that bond at the face changes the value by that alone.", "The cut breaks 2.2 Mn–N (2.19 Å) and 2.2 O–S (1.44 Å) bonds per nm², for the two new faces together.", "With a U, the d or f electrons at a face may have several states, and no other was sought.", "The slab is bare and stoichiometric. A learned potential (PET-OMat) chose its cut and starting positions, from which r²SCAN+U+rVV10 relaxed it, with its middle held. A reconstruction may have been missed.", "The remaining notes are on the crystal's structure and ground state.", "In our tests on oxides of divalent Mn or Ni, the gap in r²SCAN with a U was mostly too narrow, by up to 1.8 eV.", "r²SCAN+U+rVV10 can choose the wrong magnetic order, or give one to a crystal that really has none."], "caution": "Some of these results are doubtful; see the notes after them.", "values": {"surface_energy_J_per_m2": 1.12, "ionisation_energy_eV": 6.97, "electron_affinity_eV": 2.38, "ionisation_energy_hse06_eV": 7.67, "electron_affinity_hse06_eV": 1.91, "gap_at_face_eV": 1.23, "filled_surface_states_above_valence_top_eV": 0.33, "empty_surface_states_below_conduction_bottom_eV": 3.03, "tensile_surface_stress_averaged_over_directions_N_per_m": 0.1, "outer_atoms_move_out_from_slab_middle_A": {"O": -0.11, "N": 0.0}, "moment_within_spheres_of_topmost_atoms_μB": {"Mn": 4.16}, "their_moment_within_spheres_in_the_crystal_μB": {"Mn": 4.28}}, "structure": {"cell": {"a": 5.145, "b": 8.052, "c": 8.823, "alpha": 77.67, "beta": 75.42, "gamma": 75.4}, "sites": [["Mn", "1a", 0, 0, 0], ["C", "2i", 0.0794, 0.2991, 0.1617], ["C", "2i", 0.2306, 0.4123, 0.1906], ["C", "2i", 0.4168, 0.7813, 0.4259], ["O", "2i", 0.2153, 0.8246, 0.1738], ["O", "2i", 0.3384, 0.3712, 0.8206], ["O", "2i", 0.3844, 0.0547, 0.8488], ["N", "2i", 0.0358, 0.7924, 0.8665], ["H", "2i", 0.1272, 0.4651, 0.2993], ["H", "2i", 0.2414, 0.5197, 0.0921], ["H", "2i", 0.4376, 0.3401, 0.2001], ["S", "2i", 0.4883, 0.7941, 0.2088], ["F", "2i", 0.2755, 0.932, 0.4694], ["F", "2i", 0.2726, 0.6584, 0.4963], ["F", "2i", 0.3458, 0.2608, 0.5255]], "relaxed_in": "r²SCAN+U+rVV10 (U = 1.7 eV on Mn)", "starting_structure": "a measured one from the Crystallography Open Database", "slab": {"atoms": 145, "thickness_A": 18.7, "surface_cell": {"a": 5.14, "b": 17.76, "gamma": 97.8}}}, "ground_state": {"method": "r²SCAN+U+rVV10", "program": "dft", "energy_above_hull_meV_per_atom": 286, "magnetic_order": "ferromagnetic", "kind_of_order_is_decided_in_this_method": false}, "notes_on_the_results": {"notes": ["Relaxing moves N atoms by up to 1.2 Å, so the values are of a face that has rearranged, and may no longer end as it was cut.", "Relaxed in a learned potential, the crystal itself gains a little by distorting, which may have lowered this surface energy by up to 0.08 J/m².", "The face's states suggest that broken O–S bonds are left dangling, and a face that rebonds can have a far lower energy and other band edges.", "The remaining notes are on the crystal's structure and ground state.", "The crystal's relaxation moved far from the starting structure.", "Its volume ends 9% smaller and its cell's c ends 10% shorter than in the measured structure from which it began. The calculation leaves out thermal and zero-point expansion.", "The magnetic order is undecided, since the lowest states are too close to rank with confidence.", "The gap depends on the order: in r²SCAN+U+rVV10 and on the same k-points, another state, with opposed spins and no net moment, has a gap that is 0.16 eV wider."]}, "run_times": {"this_property": ["The learned potential PET-OMat, first guess at the structure, which DFT may not use (29 atoms): 17 s on 4 vCPUs (Intel Xeon).", "The learned potential PET-OMat, screening and relaxations of candidate slabs, 3 runs (at most 96 atoms): from 5.3 min (1 face) to 16 min (14 faces) on 16 vCPUs (AMD EPYC), summing to 27 min.", "r²SCAN+U+rVV10 relaxation in a fixed cell, 5 runs (spin-polarised, cell with vacuum): from 3.3 min (87 atoms, 4 k-points, 16 steps) to 14 min (145 atoms, 14 k-points, 10 steps) on 16 vCPUs (Intel Xeon), summing to 41 min.", "r²SCAN+U+rVV10 single point, 8 runs (spin-polarised): from 27 s (29 atoms, 56 k-points) to 19 min (145 atoms, 33 k-points, cell with vacuum) on 16 vCPUs (Intel Xeon), summing to 41 min.", "r²SCAN+U+rVV10 single point with band energies, 4 runs (spin-polarised): from 7 s (29 atoms, 18 k-points, bands at 1 k-point) to 11 min (145 atoms, 33 k-points, bands at 14 k-points, cell with vacuum) on 16 vCPUs (Intel Xeon), summing to 21 min.", "HSE06 single point with band energies (29 atoms, 18 k-points, bands at 4 k-points, spin-polarised): 66 s on 16 vCPUs (Intel Xeon).", "HSE06 single point (87 atoms, 8 k-points, spin-polarised, cell with vacuum): 17 min on 32 vCPUs (Intel Xeon).", "HSE06 single point (87 atoms, 3 k-points, spin-polarised, cell with vacuum): 8.8 min on 16 vCPUs (Intel Xeon).", "Together these used 46 vCPU-hours.", "These runs were for 2 cuts of its faces together."]}}